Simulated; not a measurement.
{"formula": "Rh2O3", "space_group": "R-3c", "property": "relaxed structure and ground state", "method": {"name": "PBEsol", "program": "VASP 6.6.1", "in_general": "The crystal is relaxed with density functional theory in VASP, a plane-wave PAW code, using PBEsol, a GGA functional, with spin. DFT starts from a learned potential's guess (PET-MAD or PET-OMat) where that lies near the starting structure, and from the starting structure too where the guess goes far. A few collinear magnetic orders are tried wherever a moment survives, and the relaxation keeps the starting symmetry unless such an order lowers it. All this is at 0 K, for perfectly ordered crystals, without zero-point energy, spin–orbit coupling, a Hubbard U or long-range dispersion forces. VASP gives the energies, forces and stresses, and our own optimiser moves the atoms and the cell, with the stress corrected for the finite cutoff."}, "values": {"volume_Å3_per_atom": 10.42, "density_g_per_cm3": 8.09, "formation_energy_eV_per_atom": -0.749, "band_gap_eV": 0.62, "least_direct_gap_eV": 0.87, "magnetic_order": "none"}, "structure": {"cell": {"a": 5.11, "c": 13.827}, "sites": [["Rh", "12c", 0, 0, 0.1507], ["O", "18e", 0.2997, 0, 0.25]], "relaxed_in": "PBEsol", "starting_structure": "a calculated one from the Materials Project", "before_relaxation": {"space_group": "R-3c", "cell": {"a": 5.143, "c": 13.887}, "sites": [["Rh", "12c", 0, 0, 0.1508], ["O", "18e", 0.2999, 0, 0.25]]}}, "notes_on_the_results": {"notes": ["Relaxed Rh₂O₃: space group R-3c, 10 atoms in the primitive cell, 10.42 Å³ per atom, 8.09 g/cm³", "Neighbours: Rh has 6 O (3 at 2.02 and 3 at 2.06 Å) [RhO₆ octahedron, angles 80 to 101°]. O has 4 Rh (2 at 2.02 and 2 at 2.06 Å). The shortest Rh–Rh distance is 2.75 Å.", "Formation energy: −0.749 eV per atom, from fcc Rh (space group Fm-3m) and O₂ molecules.", "Magnetism: no moments survive from a start with parallel spins.", "Band gap (PBEsol): 0.62 eV, indirect, from Γ to the zone-boundary point k = (0, 0.5, 1). The least direct gap is 0.87 eV, at a point near k = (0, 0.15, 0.12). Here k is in the reciprocal axes of the conventional cell."]}, "run_times": {"this_calculation": ["VASP, PBEsol single point, 2 runs (10 atoms): 28 s (6×6×6 k-mesh) and 38 s (4×4×4 k-mesh, spin-polarised, light settings) on 16 vCPUs.", "The learned potential PET-OMat, finite-difference Hessian to precondition DFT's relaxation (10 atoms): 8 s on 4 vCPUs (Intel Xeon).", "VASP, PBEsol relaxation (10 atoms, 108 k-points, 3 steps): 48 s on 16 vCPUs (AMD EPYC).", "VASP, PBEsol single point with band energies (10 atoms, 6×6×6 k-mesh, bands at 190 k-points): 78 s on 16 vCPUs (AMD EPYC).", "Together these used 52 vCPU-minutes."]}}